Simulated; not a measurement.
{"formula": "MgTi2FeIr2Ga2", "space_group": "P-4m2", "property": "relaxed structure and formation energy", "method": {"name": "r²SCAN", "program": "dft", "known_error": "On magnetic metals in our tests, it missed measured formation enthalpies by 0.08 eV per atom and volumes by 2% on average. Its competing phases and elements may have used any of our builds. Put on one zero, their energies agreed within 0.13 meV per atom in nine of ten, but about one magnetic run in fifty ended in another state."}, "notes": ["The values with spin–orbit coupling rest on a further run, with no atom moved and the spins started along c. All the others leave it out.", "The hull is built from a list of measured and predicted phases of these elements, in the same method. Most of those were relaxed by a learned potential and then loosely by DFT, which in a few left the potential's cell as it was.", "In our tests the cohesive energies of 22 transition metals missed by 0.4 eV per atom on average, and a compound carries its elements' errors in proportion.", "The states at the Fermi level are averaged over about 0.1 eV.", "A label such as Ir1 counts that element's sites, in the structure's order.", "Our list of phases has no other structure of this formula, so none was compared.", "r²SCAN puts the magnetic metals Cr, Fe and Co too low in energy beside many of their compounds, so one that has been made can seem unstable, most of all where that element is among its competing phases. In our tests, the formation energies of CoSb, Co₂P, Zr₂Co, HfCo₂, FeGe, FeSi and Cr₃Si lay about 0.1 to 0.2 eV per atom above measured ones, but those of Pt's alloys with Cr or Fe (CrPt₃, FePt, FePt₃ and Fe₃Pt) lay about as far below.", "r²SCAN can give a metal moments that are too large, or that the real one lacks, and can choose the wrong order."], "values": {"formation_energy_eV_per_atom": -0.593, "energy_above_hull_meV_per_atom": 62, "cohesive_energy_eV_per_atom": 5.05, "band_gap_eV": 0.0, "states_at_fermi_level_per_eV_per_atom": 0.46, "unenhanced_sommerfeld_coefficient_mJ_per_K2_per_mol_of_atoms": 1.08, "density_g_per_cm3": 10.08, "volume_Å3_per_atom": 14.41, "magnetic_order": "antiferromagnetic", "kind_of_order_is_decided_in_this_method": true, "net_moment_μB_per_formula_unit": 0.0, "formation_energy_with_spin_orbit_eV_per_atom": -0.587, "band_gap_with_spin_orbit_eV": 0.0, "states_at_fermi_level_with_spin_orbit_per_eV_per_atom": 0.47, "dimensions_of_bonding": 3, "is_polar": false, "nearest_neighbours_Å": {"Ti–Fe": 2.6, "Ti–Ir": 2.6, "Fe–Ga": 2.62, "Ir–Ga": 2.62, "Mg–Ga": 2.69}, "neighbours": {"Mg": "4 Ga at 2.69 Å, 4 Ti at 2.71 Å and 6 Ir (4 at 3.05 and 2 at 3.10 Å)", "Ti": "2 Fe at 2.60 Å, 4 Ir (2 at 2.60 and 2 at 2.71 Å), 2 Mg at 2.71 Å and 5 Ga (1 at 2.94 and 4 at 3.05 Å)", "Fe": "4 Ti at 2.60 Å, 4 Ga at 2.62 Å and 6 Ir (4 at 3.05 and 2 at 3.10 Å)", "Ir1": "4 Ga at 2.69 Å, 4 Ti at 2.71 Å, 4 Mg at 3.05 Å and 2 Fe at 3.10 Å", "Ir2": "4 Ti at 2.60 Å, 4 Ga at 2.62 Å, 4 Fe at 3.05 Å and 2 Mg at 3.10 Å", "Ga": "2 Fe at 2.62 Å, 4 Ir (2 at 2.62 and 2 at 2.69 Å), 2 Mg at 2.69 Å and 5 Ti (1 at 2.94 and 4 at 3.05 Å)"}, "lowest_mixture_of_other_formulas": [{"formula": "TiIrGa", "space_group": "P-62m", "share_of_atoms": 0.542, "formation_energy_eV_per_atom": -0.865, "structure_is_from": "Alexandria"}, {"formula": "Ti2Fe3Ga", "space_group": "P6_3/mmc", "share_of_atoms": 0.167, "formation_energy_eV_per_atom": -0.316, "structure_is_by_analogy": true}, {"formula": "Mg2IrGa", "space_group": "P6_3/mmc", "share_of_atoms": 0.167, "formation_energy_eV_per_atom": -0.508, "structure_is_from": "Alexandria"}, {"formula": "Mg3TiIr2", "space_group": "Fd-3m", "share_of_atoms": 0.083, "formation_energy_eV_per_atom": -0.586, "structure_is_by_analogy": true}, {"formula": "Fe", "share_of_atoms": 0.042}], "energy_above_that_mixture_meV_per_atom": 62}, "structure": {"cell": {"a": 4.313, "c": 6.197}, "sites": [["Mg", "1a", 0, 0, 0], ["Ti", "2g", 0, 0.5, 0.2654], ["Fe", "1c", 0.5, 0.5, 0.5], ["Ir", "1b", 0.5, 0.5, 0], ["Ir", "1d", 0, 0, 0.5], ["Ga", "2g", 0, 0.5, 0.7402]], "relaxed_in": "r²SCAN", "before_relaxation": {"source": "a calculated one from the Open Quantum Materials Database", "space_group": "P-4m2", "cell": {"a": 4.346, "c": 6.137}, "sites": [["Mg", "1a", 0, 0, 0], ["Ti", "2g", 0, 0.5, 0.2683], ["Fe", "1c", 0.5, 0.5, 0.5], ["Ir", "1b", 0.5, 0.5, 0], ["Ir", "1d", 0, 0, 0.5], ["Ga", "2g", 0, 0.5, 0.7414]]}}, "notes_on_the_results": {"notes": ["DFT reaches this structure both by itself and after a learned potential has taken the relaxation's first steps. No distortion of lower symmetry was looked for, except any that an order of spins or orbitals brings, so the crystal may be unstable against one.", "The formation energy is relative to hcp Mg, ω-Ti (lower in r²SCAN than its usual form), ferromagnetic bcc Fe, fcc Ir and α-Ga."]}, "run_times": {"relaxation_and_ground_state": ["The learned potential PET-OMat, first guess at the structure, which DFT may not use (8 atoms): 7 s on 4 vCPUs (AMD EPYC).", "r²SCAN single point, 14 runs: from 7 s (8 atoms, 392 k-points, light settings) to 33 s (8 atoms, 768 k-points, spin-polarised) on 4 vCPUs (AMD EPYC), summing to 4.0 min.", "r²SCAN single point, 6 runs (16 atoms, spin-polarised): from 16 s (180 k-points, light settings) to 32 s (392 k-points) on 16 vCPUs (AMD EPYC), summing to 2.1 min.", "r²SCAN relaxation, 3 runs (spin-polarised): from 19 s (8 atoms, 360 k-points, 5 steps) to 25 s (16 atoms, 180 k-points, 5 steps) on 16 vCPUs (AMD EPYC), summing to 64 s.", "r²SCAN relaxation (8 atoms, 108 k-points, spin-polarised, 4 steps): 21 s on 4 vCPUs (AMD EPYC).", "r²SCAN single point with band energies (16 atoms, 392 k-points, bands at 113 k-points, spin-polarised): 45 s on 16 vCPUs (AMD EPYC).", "r²SCAN single point with density of states (16 atoms, 5×5×5 k-mesh, 10×10×10 k-mesh for the density of states, spin-polarised): 28 s on 16 vCPUs (AMD EPYC).", "r²SCAN+SOC single point with density of states (16 atoms, 5×5×5 k-mesh, 10×10×10 k-mesh for the density of states): 68 s on 16 vCPUs (AMD EPYC).", "Together these used 1.8 vCPU-hours."]}}